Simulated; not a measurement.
{"step": "AlBr2I* → AlBr2* + I*", "face": "D0₂₃-ZrAl₃(110)", "about": "Part of a network of reactions for the thermal atomic layer deposition of ZrAl3 on itself. The slab was cut from the crystal at rev-vdW-DF2's lattice (a = 4.007, c = 17.296 Å), and is 8.6 Å thick, with its lowest 57% of atoms held and Al outermost. In rev-vdW-DF2 it had the lowest surface energy of 26 endings of 5 low-index faces that aren't polar, each in its smallest cell, at chemical potentials midway between those of the film's equilibria with its two neighbouring solids. In rev-vdW-DF2's tests of this slab with Cl, CO and an adatom, a finer k-mesh than the energies' moved an energy of adsorption by up to 0.03 eV (1.9%), a wider cell (where the site was the same) by 0.01 eV (0.7%), and more held layers by 0.05 eV (3.6%), where the percentages are of those energies' mean size. The film is taken to be this form of the crystal, though it may grow in another, or be amorphous.", "method": "Plane-wave PAW DFT in our DFT code. rev-vdW-DF2 made the structures and vibrations, from starts that learned potentials proposed, and r²SCAN+rVV10, optB88-vdW and RPBE are single points on those structures. optB88-vdW is close kin to rev-vdW-DF2, so their agreement shows little, and RPBE has no dispersion, so it binds large fragments too weakly. A star marks what is adsorbed. Each fragment is alone in its cell on a clean face, where a film that grows is crowded and rough. Energies are electronic, with no zero-point energy unless they say so. The slab is Al66Zr18, with its lowest 48 atoms held, in a cell of 1.47 nm² by 25 Å, with a dipole correction. Its k-mesh is 2×2 shifted for structures and 3×3 shifted for energies, which are extrapolated from a Gaussian smearing of 0.2 eV. Each energy had a search for lower electronic states. rev-vdW-DF2's also tested for a magnet, and the other methods have spin only where it found one. Wavenumbers are with the slab held still, so by the reduced mass the stretch of a bond to one of its atoms is too low, by up to about half where that atom is much the lighter. Reactants and products are each at their lowest found, and apart, from runs that aren't among those timed here. Free molecules and solids were relaxed in rev-vdW-DF2 too, in cells and meshes of their own, and each method has one cutoff for them and the slab. Atoms count as bonded within 1.22 times the sum of their covalent radii plus 0.1 Å, and hollows of different stacking aren't told apart.", "search": "The learned potential PET-MAD began 18 scans and 40 guesses with the bonds half made, and refined the lowest, which it also tried at 24 other places. Another learned potential climbed from 32 copies of the lowest tops. DFT tried 4 of the lowest paths, and a lower one may exist. Moves between sites and conformers are taken to be faster than the step. One calculator jumped between all these structures, which is the likely cause of any warning on its trajectory's energy.", "known_errors": ["Against 15 barriers of small molecules on Ru, Rh, Ir and NiAl, derived from measurements (three are those of functionals that match molecular beams, one of them RPBE), the mean absolute error was 0.41 eV (46% of the mean size) in rev-vdW-DF2, 0.50 (55%) in r²SCAN+rVV10, 0.35 (39%) in optB88-vdW and 0.16 (18%) in RPBE. On average rev-vdW-DF2 put the 7 from the gas 0.56 eV (77%) too low, the 5 splittings on the surface 0.29 eV (31%) too low and the 3 recombinations 0.28 eV (22%) too high. In rev-vdW-DF2, 29 differences between them of over 0.2 eV (0.87 on average) were 58% off, and 86% had the right sign. So rev-vdW-DF2 missed our pass mark (0.2 eV and 25%, with differences under 50% off and 85% right in sign). RPBE met it. Trends between faces are barely tested. No measured case had a halogen, a precursor or a large ligand, or was on Mo or a silicide.", "In all 26 whole reactions that were checked against tabulated enthalpies (of metal halides, carbonyls and RuO₄), all four methods put the way from the gaseous precursor to the film too far uphill, by a mean 1.6 to 1.9 eV a molecule (47% to 57% of the mean size). Their spread doesn't show this error, and how it's shared among the steps is unknown.", "A random 162 steps were searched again on PET-MAD alone, about three times as hard and from another seed. In rev-vdW-DF2 its top was over 0.1 eV lower (about 14% of a typical barrier) in 24, and that much higher in 11. Only 10 of the lower ones were converged saddles that lead to the products, and those were at most 0.5 eV lower.", "As a test of the program alone, VASP made r²SCAN+rVV10 single points on the same structures for 1099 steps of smaller fragments without spin. Its barriers differed from our DFT code's by a mean 0.004 eV (0.6% of their mean size), and by at most 0.03."], "outcome": "The top is a saddle that was converged on DFT's forces, with a negative curvature along its mode. DFT relaxations from its two sides gave the structures before and after it. Those could stop at 0.05 eV/Å, so either may be a shelf and no true minimum. The saddle's mode hardly changes the reacting Al–I distance, so it's mainly another motion, such as a turn, a slide or an approach to the slab.", "top_above_the_reactants_eV": {"rev-vdW-DF2": 0.04, "r²SCAN+rVV10": 0.06, "optB88-vdW": 0.04, "RPBE": 0.03, "range": "0.03 eV, of values near zero (0.02 eV without RPBE)"}, "top_above_the_free_molecule_eV": {"rev-vdW-DF2": -2.45, "r²SCAN+rVV10": -2.52, "optB88-vdW": -2.39, "RPBE": -1.48, "range": "1.04 eV, 47% of their mean size (0.13 eV without RPBE)", "signs": "agree"}, "reaction_energy_eV": {"rev-vdW-DF2": -0.15, "r²SCAN+rVV10": -0.14, "optB88-vdW": -0.15, "RPBE": -0.26, "range": "0.12 eV, 69% of their mean size (0.01 eV without RPBE)", "signs": "agree"}, "rates": {"about": "By transition-state theory, at kT/h over the highest in free energy of the top and the two sides, with no tunnelling, diffusion or count of equivalent paths. Where two fragments meet, a constant is per site, and is to be multiplied by both coverages. The adsorbate's atoms vibrate harmonically on a rigid slab, with imaginary modes and those under 50 cm⁻¹ raised to that, which understates the entropy of what is loosely bound.", "°C": [200, 300, 400], "forward": {"rev-vdW-DF2_zero_point_change_to_the_top_eV": 0.0, "rev-vdW-DF2_prefactor_over_the_top_at_300_°C_per_s": "1.8e+12", "log10_rate_constant_per_s": {"rev-vdW-DF2": [11.9, 11.9, 12.0], "r²SCAN+rVV10": [11.7, 11.8, 11.9], "optB88-vdW": [11.9, 12.0, 12.0], "RPBE": [12.0, 12.0, 12.1], "range": [0.3, 0.2, 0.2], "range_without_RPBE": [0.2, 0.2, 0.1]}}, "backward": {"rev-vdW-DF2_zero_point_change_to_the_top_eV": 0.0, "rev-vdW-DF2_prefactor_over_the_top_at_300_°C_per_s": "9.4e+11", "log10_rate_constant_per_s": {"rev-vdW-DF2": [10.0, 10.3, 10.6], "r²SCAN+rVV10": [9.9, 10.3, 10.5], "optB88-vdW": [10.0, 10.3, 10.6], "RPBE": [8.9, 9.5, 9.8], "range": [1.1, 0.8, 0.8], "range_without_RPBE": [0.1, 0.0, 0.1]}}, "from_the_gas": {"about": "Of an ideal gas that is trapped at every collision, and then either leaves or takes this step, on 15 sites a nm².", "collisions_per_site_and_s_at_10_Pa": [4600.0, 4100.0, 3800.0], "log10_chance_per_collision": {"rev-vdW-DF2": [0.0, 0.0, 0.0], "r²SCAN+rVV10": [0.0, 0.0, 0.0], "optB88-vdW": [0.0, 0.0, 0.0], "RPBE": [0.0, 0.0, 0.0], "range": [0.0, 0.0, 0.0], "range_without_RPBE": [0.0, 0.0, 0.0]}}}, "in_rev-vdW-DF2": {"apart": {"AlBr2I*": "Al to 3 Al and 1 Zr; Br to 1 Al (×2); I to 1 Al", "AlBr2*": "Al to 4 Al and 1 Zr; Br to 1 Al (×2)", "I*": "I to 2 Al"}, "along_the_path": {"before": {"eV_against_the_top_on_the_structures_mesh": -0.04, "parting_Al1–I4_Å": 2.72, "bonded": "Al to 3 Al and 1 Zr; Br to 1 Al (×2); I to 1 Al"}, "top": {"eV_against_the_top_on_the_structures_mesh": 0.0, "parting_Al1–I4_Å": 2.85, "bonded": "Al to 4 Al and 1 Zr; Br to 1 Al; I to 1 Al"}, "after": {"eV_against_the_top_on_the_structures_mesh": -0.22, "parting_Al1–I4_Å": 3.87, "bonded": "Al to 4 Al and 1 Zr; Br to 1 Al (×2); I to 2 Al"}}, "at_the_top": {"bonds_to_the_slab_Å": {"Al1–Zr(s)": [2.8], "Al1–Al(s)": [2.9, 2.9, 3.1, 3.1], "Br2–Al(s)": [2.56], "I4–Al(s)": [2.78]}, "own_bonds_Å": {"Al1–Br2": 2.55, "Al1–Br3": 2.38, "Al1–I4": 2.85}, "bader_charge_e": -1.2, "bader_charges_e": {"Al1": 1.05, "Br2": -0.8, "Br3": -0.76, "I4": -0.69}, "work_function_eV": {"clean": 4.21, "with_it": 4.55}, "d_band_centre_of_the_bonded_atoms_when_clean_eV": 1.24, "largest_move_of_a_slab_atom_Å": 0.1, "wavenumbers_cm-1": "17i 29 32 54 65 86 89 110 116 184 240 353", "structure_Å": "Al1 0.00 0.00 1.33; Br2 -0.15 -2.26 2.50; Br3 -1.50 1.29 2.64; I4 2.50 0.44 2.62; Zr(s) 0.03 -0.05 -1.46; Al(s) 2.53 -0.53 0.01; Al(s) 0.54 -2.55 0.05; Al(s) -2.59 0.50 -0.29; Al(s) -0.56 2.57 -0.31"}}, "notes": ["No barrier was sought between the gas and its adsorbed state."], "run_times": ["a search for a fragment's poses with the learned potential PET-MAD (88 atoms): 364 s on 16 vCPUs (AMD EPYC).", "a search for a step's saddles with the learned potential PET-MAD (88 atoms): 375 s on 16 vCPUs (Intel Xeon).", "rev-vdW-DF2 search for a saddle and its ends in our DFT code, with the learned potential PET-MAD choosing the steps, 2 runs (88 atoms): 244 to 468 s each on 16 vCPUs (AMD EPYC).", "rev-vdW-DF2 relaxation of a slab in our DFT code (84 atoms): 34 s on 16 vCPUs (Intel Xeon).", "rev-vdW-DF2 single point on a slab in our DFT code, with a search for lower electronic states, 3 runs (84 to 88 atoms): 63 to 582 s each on 16 vCPUs (AMD EPYC, Intel Xeon).", "r²SCAN+rVV10 single point on a slab in our DFT code, with a search for lower electronic states, 2 runs (84 to 88 atoms): 99 to 243 s each on 16 vCPUs (AMD EPYC, Intel Xeon).", "optB88-vdW single point on a slab in our DFT code, with a search for lower electronic states, 2 runs (84 to 88 atoms): 49 to 56 s each on 16 vCPUs (AMD EPYC, Intel Xeon).", "RPBE single point on a slab in our DFT code, with a search for lower electronic states, 2 runs (84 to 88 atoms): 31 to 41 s each on 16 vCPUs (AMD EPYC).", "searches for saddles and their ends with a learned potential, and not DFT (88 atoms): 17 s on one shared H100.", "rev-vdW-DF2 force constants of an adsorbate by finite differences in our DFT code (88 atoms): 225 s on 16 vCPUs (AMD EPYC)."]}